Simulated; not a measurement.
{"formula": "Mo2SeS3", "space_group": "P-6m2", "property": "surface energy and band edges", "of": {"face": "(0 0 0 1)", "terminations": ["S, with Mo at 1.55 Å, S at 3.09 Å, S at 6.19 Å, Mo at 7.74 Å, S at 9.28 Å and Se at 12.46 Å beneath it as cut", "S, with Mo at 1.55 Å, S at 3.09 Å and Se at 6.26 Å beneath it as cut"]}, "method": {"name": "r²SCAN+rVV10 on a slab, with HSE06 for the band edges that are marked so", "program": "dft", "known_error": "In our tests on ten faces, ionisation energies were on average 0.4 eV off in HSE06 and 0.8 in r²SCAN, and up to 1.1 and 1.7 too low (MgO), and seven faces' affinities 0.3 and 0.4 eV off on average, and up to 0.9 and 1.2; the surface energy is untested."}, "notes": ["Layers, chains or molecules can stay where they began, with forces under the limit, so the outer atoms' moves are unsure.", "The cut breaks no bond between nearest neighbours.", "The slab's two sides differ, so its energy and stress are their means, and any pair of numbers is in the order of the terminations.", "The slab is bare and stoichiometric. A learned potential (PET-OMat) chose its cut, and r²SCAN+rVV10 relaxed it from the crystal's own positions, with its middle held. A reconstruction may have been missed."], "caution": "The crystal's structure or ground state is in some doubt; see the notes after the results.", "structure": {"cell": {"a": 3.204, "c": 25.206}, "sites": [["Mo", "1a", 0, 0, 0], ["Mo", "1b", 0, 0, 0.5], ["Mo", "2h", "1/3", "2/3", 0.2456], ["Se", "2h", "1/3", "2/3", 0.4328], ["S", "2g", 0, 0, 0.1843], ["S", "2g", 0, 0, 0.307], ["S", "2h", "1/3", "2/3", 0.0613]], "relaxed_in": "r²SCAN+rVV10", "starting_structure": "a calculated one from the Alexandria database", "slab": {"atoms": 24, "thickness_A": 50.4, "surface_cell": {"a": 3.2, "b": 3.2, "gamma": 120.0}}}, "values": {"mean_surface_energy_J_per_m2": 0.19, "cleavage_energy_meV_per_A2": 24.3, "ionisation_energy_eV": [5.44, 5.44], "electron_affinity_eV": [4.58, 4.58], "ionisation_energy_hse06_eV": [5.65, 5.65], "electron_affinity_hse06_eV": [4.42, 4.42], "mean_tensile_surface_stress_averaged_over_directions_N_per_m": 0.0, "outer_atoms_move_out_from_slab_middle_A": [{"S": 0.0}, {"S": 0.0}]}, "ground_state": {"method": "r²SCAN+rVV10", "program": "dft", "energy_above_hull_meV_per_atom": 9, "magnetic_order": "none"}, "notes_on_the_results": {"notes": ["Another cut of this face gives 0.2 J/m², as the mean of its two sides.", "The remaining notes are on the crystal's structure and ground state.", "The crystal's relaxation began in space group P3m1 with 12 atoms in the primitive cell, and ended within 0.03 Å of the higher symmetry of space group P-6m2.", "At its size, the gap in r²SCAN+rVV10 is typically 20 to 40% too narrow, by our tests, and can be under half the real one."]}, "run_times": {"this_property": ["The learned potential PET-OMat, first guess at the structure, which DFT may not use (12 atoms): 8 s on 4 vCPUs (AMD EPYC).", "The learned potential PET-OMat, screening and relaxations of candidate slabs, 2 runs: 1.9 min (at most 200 atoms, 1 face) and 7.4 min (at most 128 atoms, 14 faces) on 16 vCPUs (AMD EPYC).", "r²SCAN+rVV10 single point, 4 runs (24 atoms, 81 k-points, cell with vacuum): 8 to 13 s each on 16 vCPUs (AMD EPYC), summing to 45 s.", "r²SCAN+rVV10 single point, 5 runs (12 atoms): from 7 s (25 k-points, cell with vacuum) to 16 s (162 k-points) on 4 vCPUs (AMD EPYC), summing to 56 s.", "r²SCAN+rVV10 relaxation in a fixed cell, 4 runs (49 k-points, cell with vacuum): from 6 s (12 atoms, 2 steps) to 12 s (24 atoms, 2 steps) on 16 vCPUs (AMD EPYC), summing to 36 s.", "r²SCAN+rVV10 single point with band energies, 2 runs (24 atoms, 81 k-points, bands at 19 k-points, cell with vacuum): 20 s each on 16 vCPUs (AMD EPYC).", "r²SCAN+rVV10 single point with band energies (12 atoms, 162 k-points, bands at 1 k-point): 15 s on 4 vCPUs (AMD EPYC).", "HSE06 single point with band energies (12 atoms, 162 k-points, bands at 2 k-points): 70 s on 16 vCPUs (AMD EPYC).", "HSE06 single point, 3 runs (12 atoms): from 20 s (25 k-points, cell with vacuum) to 86 s (162 k-points) on 16 vCPUs (AMD EPYC), summing to 2.2 min.", "Together these used 4.0 vCPU-hours.", "These runs were for 2 cuts of its faces together."]}}